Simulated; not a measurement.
{"formula": "BaSrFeO4", "space_group": "Cmcm", "property": "phonon spectrum", "method": {"name": "harmonic phonons by finite displacements in r²SCAN+U", "program": "Our DFT code for the forces and phonopy 4.13 for the interpolation, with our own scripts for the force constants and sums", "known_error": "In our tests of r²SCAN, 11 of 136 crystals with a measured structure had an imaginary mode, and in 7 crystals whose lowest mode was at 20i to 73i cm⁻¹, VASP's lay within 9 cm⁻¹ of it."}, "notes": ["The force constants are from frozen waves at 6 distinct wavevectors, on a superlattice that is at least 11 Å across.", "The electrons are smeared by 0.15 eV, which weakens any anomaly that comes from the Fermi surface.", "The zone's boundary is listed only where a wave doubles the cell.", "r²SCAN can invent an imaginary mode in a magnetic metal: in our test it gave a stable ferromagnet (hcp Co) a large one, in two programs.", "The k-points can move a metal's low modes far: in our tests a denser mesh raised one by half in one metal, and made a large imaginary one real in another.", "The dispersion's lines are in the reciprocal axes of the conventional cell, and run from Γ up to the wave that doubles the primitive cell. A point with * is interpolated, which is least sure for the lowest branches, and can make a real mode imaginary.", "A negative frequency is an imaginary one.", "Wavevectors q are in the reciprocal axes of the conventional cell. After ≡ comes the shortest equivalent one.", "The remaining notes are on the crystal's structure and ground state.", "r²SCAN+U can choose the wrong magnetic order, or give one to a crystal that really has none."], "caution": "Some of these results are doubtful; see the notes after them.", "values": {"has_imaginary_modes": true, "most_imaginary_frequency_cm-1": -416, "most_imaginary_at": "Γ", "highest_frequency_cm-1": 543, "optical_frequencies_at_gamma_cm-1": [-416, 105, 105, 113, 116, 119, 124, 132, 145, 150, 163, 173, 188, 192, 205, 205, 226, 243, 250, 262, 263, 271, 289, 294, 303, 304, 323, 335, 373, 377, 390, 394, 414, 422, 436, 466, 490, 500, 502], "frequencies_at_zone_boundary_cm-1": {"q = (1, 0, 0) ≡ (0, 1, 0)": [-413, 54, 56, 92, 93, 111, 113, 113, 116, 125, 136, 148, 148, 152, 168, 188, 205, 205, 210, 213, 234, 256, 264, 264, 269, 290, 291, 305, 307, 334, 336, 339, 374, 377, 392, 393, 421, 445, 454, 500, 502, 543], "q = (1/2, 1/2, 1/2)": [-118, -118, 99, 99, 101, 101, 112, 112, 113, 113, 136, 136, 158, 158, 169, 169, 181, 181, 221, 221, 250, 250, 272, 272, 311, 311, 322, 322, 330, 330, 341, 341, 373, 373, 421, 421, 438, 438, 478, 478, 488, 488], "q = (0, 0, 1/2)": [79, 79, 87, 87, 107, 107, 121, 121, 124, 124, 146, 146, 185, 185, 195, 195, 220, 220, 228, 228, 282, 282, 283, 283, 311, 311, 339, 339, 361, 361, 375, 375, 407, 407, 417, 417, 427, 427, 457, 457, 518, 518], "q = (1/2, 1/2, 0)": [79, 86, 91, 94, 111, 112, 114, 118, 130, 133, 144, 145, 172, 182, 187, 193, 219, 226, 227, 233, 281, 282, 285, 286, 313, 314, 322, 337, 342, 368, 368, 371, 395, 398, 427, 430, 431, 432, 472, 476, 504, 520], "q = (1, 0, 1/2) ≡ (0, 1, 1/2)": [89, 89, 101, 101, 113, 113, 114, 114, 140, 140, 140, 140, 178, 178, 182, 182, 213, 213, 227, 227, 285, 285, 287, 287, 314, 314, 324, 324, 345, 345, 373, 373, 412, 412, 417, 417, 428, 428, 494, 494, 501, 501]}, "dispersion_cm-1": {"(ζ, 0, 0)": {"ζ = 0": [-416, 0, 0, 0, 105, 105, 113, 116, 119, 124, 132, 145, 150, 163, 173, 188, 192, 205, 205, 226, 243, 250, 262, 263, 271, 289, 294, 303, 304, 323, 335, 373, 377, 390, 394, 414, 422, 436, 466, 490, 500, 502], "ζ = 1/2*": [79, 88, 88, 102, 107, 109, 118, 118, 121, 141, 142, 148, 171, 179, 188, 194, 219, 223, 226, 237, 281, 281, 286, 288, 312, 313, 315, 340, 342, 368, 368, 371, 403, 410, 413, 424, 431, 431, 464, 492, 498, 522], "ζ = 1": [-413, 54, 56, 92, 93, 111, 113, 113, 116, 125, 136, 148, 148, 152, 168, 188, 205, 205, 210, 213, 234, 256, 264, 264, 269, 290, 291, 305, 307, 334, 336, 339, 374, 377, 392, 393, 421, 445, 454, 500, 502, 543]}, "(0, ζ, 0)": {"ζ = 0": [-416, 0, 0, 0, 105, 105, 113, 116, 119, 124, 132, 145, 150, 163, 173, 188, 192, 205, 205, 226, 243, 250, 262, 263, 271, 289, 294, 303, 304, 323, 335, 373, 377, 390, 394, 414, 422, 436, 466, 490, 500, 502], "ζ = 1/2*": [-414, 36, 36, 69, 100, 101, 114, 115, 119, 124, 127, 147, 159, 160, 165, 193, 194, 200, 205, 231, 234, 257, 263, 264, 270, 289, 292, 305, 305, 328, 334, 370, 375, 375, 392, 394, 422, 432, 471, 500, 502, 520], "ζ = 1": [-413, 54, 56, 92, 93, 111, 113, 113, 116, 125, 136, 148, 148, 152, 168, 188, 205, 205, 210, 213, 234, 256, 264, 264, 269, 290, 291, 305, 307, 334, 336, 339, 374, 377, 392, 393, 421, 445, 454, 500, 502, 543]}, "(0, 0, ζ)": {"ζ = 0": [-416, 0, 0, 0, 105, 105, 113, 116, 119, 124, 132, 145, 150, 163, 173, 188, 192, 205, 205, 226, 243, 250, 262, 263, 271, 289, 294, 303, 304, 323, 335, 373, 377, 390, 394, 414, 422, 436, 466, 490, 500, 502], "ζ = 1/4*": [-239, 45, 52, 85, 104, 106, 112, 116, 118, 123, 124, 146, 153, 173, 180, 195, 207, 212, 218, 230, 234, 267, 279, 279, 296, 301, 302, 331, 337, 351, 361, 364, 371, 389, 394, 414, 418, 440, 464, 476, 502, 532], "ζ = 1/2": [79, 79, 87, 87, 107, 107, 121, 121, 124, 124, 146, 146, 185, 185, 195, 195, 220, 220, 228, 228, 282, 282, 283, 283, 311, 311, 339, 339, 361, 361, 375, 375, 407, 407, 417, 417, 427, 427, 457, 457, 518, 518]}}, "density_of_states": {"bin_width_cm-1": 40, "percent_of_modes": [0, 3, 16, 11, 9, 9, 5, 11, 9, 8, 8, 4, 5, 2], "percent_imaginary": 1.4}, "mean_frequency_cm-1": null, "zero_point_energy_meV_per_atom": null, "vibrational_entropy_J_per_K_mol_atoms": null, "isochoric_heat_capacity_J_per_K_mol_atoms": null}, "structure": {"cell": {"a": 5.57, "b": 12.766, "c": 5.572}, "sites": [["Ba", "4c", 0, 0.1026, 0.25], ["Sr", "4c", 0, 0.3871, 0.25], ["Fe", "4c", 0, 0.7479, 0.25], ["O", "4c", 0, 0.5943, 0.25], ["O", "4c", 0, 0.8973, 0.25], ["O", "8d", 0.25, 0.25, 0]], "relaxed_in": "r²SCAN+U (U = 2.5 eV on Fe)", "starting_structure": "a calculated one from the Alexandria database"}, "ground_state": {"method": "r²SCAN+U", "program": "our DFT code", "energy_above_hull_meV_per_atom": 18, "magnetic_order": "ferromagnetic", "kind_of_order_is_decided_in_this_method": false}, "notes_on_the_results": {"notes": ["The imaginary modes weren't calculated again with more k-points, although too few can make one where the bands are steep.", "There are imaginary modes at 3 of the 6 wavevectors that were calculated. The lowest calculated mode is 416i cm⁻¹ at Γ. It has 100% of its kinetic energy on O. O moves furthest. So the crystal, as calculated, would distort at 0 K.", "The sums over the modes don't count as values, since they need every mode to be real. With every imaginary mode, which is 1.4% of all, taken as a real one of the same size, the sums over the zone give a mean frequency of 263 cm⁻¹, a zero-point energy of 48.9 meV per atom, and at 298 K an entropy of 24.6 and a heat capacity of 21.4 J/(K·mol of atoms).", "It's calculated as a metal, without LO–TO splitting, so if the real crystal has a gap, the top of each band of modes may be too low.", "The forces are those of its calculated ferromagnetic order at 0 K.", "The remaining notes are on the crystal's structure and ground state.", "The magnetic order is undecided, since the lowest states are too close to rank with confidence.", "The crystal comes out as a metal with its U, which suits insulators: a U favours moments, and an order of charges or orbitals that would open a gap can be missed."]}, "run_times": {"this_property": ["Our DFT code, r²SCAN+U single point, 64 runs (spin-polarised): from 31 s (14 atoms, 256 k-points) to 1.7 min (28 atoms, 128 k-points) on 16 vCPUs (AMD EPYC), summing to 74 min.", "phonopy, phonon spectrum and thermal properties from given force constants (14 atoms): 2 s on 4 vCPUs (Intel Xeon).", "phonopy, phonon density of states from given force constants (14 atoms): 2 s on 4 vCPUs (Intel Xeon).", "phonopy, phonon dispersion from given force constants (14 atoms): 1 s on 4 vCPUs (Intel Xeon).", "Together these used 20 vCPU-hours."]}}